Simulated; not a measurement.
{"formula": "NaMgNpBr6", "space_group": "P-31c", "property": "magnetic ground state among collinear orders", "method": {"name": "r²SCAN+U (U = 1 eV on Np)", "program": "dft", "known_error": "Our tests don't give its error for the magnetic order of a compound of Np or Pu, and it can choose the wrong order, or give one to a crystal that really has none."}, "notes": ["The moments are spins alone, and a site's is that within a sphere whose radius is about 0.4 of its atom's shortest bond.", "The values with spin–orbit coupling rest on a further run, with no atom moved and the spins started along c. All the others leave it out. A small change in an actinide's spin doesn't show that the coupling matters little.", "The moments on neptunium are the spins alone, without the orbital moment, which opposes the spin and is usually as large or larger. The real moments on neptunium, and their order, may be quite different, or they may vanish.", "This is the lowest state found from six collinear starts.", "With spin–orbit coupling a gap in r²SCAN+U is usually too narrow, so it needn't be nearer the real one than the gap without."], "caution": "Some of these results are doubtful; see the notes after them.", "values": {"magnetic_order": "ferromagnetic", "kind_of_order_is_decided_in_this_method": false, "net_moment_μB_per_formula_unit": 4.0, "magnetisation_T": 0.16, "site_moments_μB": {"Np": 3.78}, "with_spin_orbit": {"sizes_of_spin_moments_μB": {"Np": 3.65}, "net_spin_moment_μB_per_formula_unit": 3.88}, "without_it_on_the_same_k_points": {"sizes_of_spin_moments_μB": {"Np": 3.78}, "net_spin_moment_μB_per_formula_unit": 4.0}}, "structure": {"cell": {"a": 7.167, "c": 12.941}, "sites": [["Na", "2b", 0, 0, 0], ["Mg", "2c", "1/3", "2/3", 0.25], ["Np", "2d", "2/3", "1/3", 0.25], ["Br", "12i", 0.0243, 0.3623, 0.1302]], "relaxed_in": "r²SCAN+U (U = 1 eV on Np)", "starting_structure": "a calculated one from the Alexandria database"}, "ground_state": {"method": "r²SCAN+U", "program": "dft", "energy_above_hull_meV_per_atom": 37}, "notes_on_the_results": {"notes": ["The magnetic order is undecided, since the lowest states are too close to rank with confidence. One of them has opposed spins and no net moment, and the values are for another. The spins lie 7.2 Å or more apart and hardly couple, so they would be paramagnetic at all but the lowest temperatures.", "The electrons with a U may settle in several states, and this is the lowest that a search found in this cell."]}}